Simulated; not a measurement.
{"formula": "SrInI2Br", "space_group": "Cmcm", "property": "effective masses", "method": {"name": "r²SCAN+rVV10 without spin–orbit coupling or phonons, as the bare bands' conductivity masses, averaged over each edge's carriers at 300 K", "program": "The DFT code and BoltzTraP2 26.3.1", "known_error": "In our tests against HSE06 with spin–orbit coupling, r²SCAN's mean masses were 8% off for the electrons of 12 semiconductors and 13% off for the holes of nine, which were mostly too light."}, "notes": ["The layers lie in the ac plane.", "A carrier's mass is the harmonic mean over directions.", "The distance to the next band is the least at one k-point, among the states within 0.1 eV of the edge.", "Spin–orbit coupling on its heavy atoms can change the masses markedly.", "Coordinates of k are in the reciprocal axes of the conventional cell.", "The remaining notes are on the crystal's structure and ground state.", "The gap of a halide in r²SCAN+rVV10 is typically 25 to 35% too narrow, by our tests.", "With spin–orbit coupling a gap in r²SCAN+rVV10 is usually too narrow, so it needn't be nearer the real one than the gap without."], "values": {"electron_mass_mₑ": 0.57, "electron_masses_by_direction_mₑ": {"along a": 0.36, "along c": 0.56, "along b": 1.3}, "electron_mass_within_layers_mₑ": 0.44, "electron_density_of_states_mass_mₑ": 0.63, "effective_density_of_conduction_states_at_300_K_per_cm3": 1.2e+19, "conduction_bottom_at": "zone-boundary point k = (0, 1, 0)", "distance_to_the_next_conduction_band_eV": 0.61, "hole_mass_mₑ": 1.4, "hole_masses_by_direction_mₑ": {"along b": 1.2, "along a": 1.4, "along c": 1.9}, "hole_mass_within_layers_mₑ": 1.6, "hole_density_of_states_mass_mₑ": 1.4, "effective_density_of_valence_states_at_300_K_per_cm3": 4.3e+19, "valence_top_at": "Γ", "distance_to_the_next_valence_band_eV": 0.31}, "structure": {"cell": {"a": 4.704, "b": 15.125, "c": 11.054}, "sites": [["Sr", "4a", 0, 0, 0], ["In", "4c", 0, 0.2716, 0.25], ["I", "8f", 0, 0.3565, 0.5583], ["Br", "4c", 0, 0.9189, 0.25]], "relaxed_in": "r²SCAN+rVV10", "starting_structure": "a calculated one from the Alexandria database"}, "ground_state": {"method": "r²SCAN+rVV10", "program": "dft", "energy_above_hull_meV_per_atom": 56, "magnetic_order": "none"}, "run_times": {"this_property": ["r²SCAN+rVV10 single point with band energies (10 atoms, 24 k-points, bands at 34 k-points): 23 s on 4 vCPUs (Intel Xeon).", "r²SCAN+rVV10 single point with band energies, 5 runs (10 atoms, 24 k-points): from 17 s (bands at 320 k-points) to 26 s (bands at 154 k-points) on 16 vCPUs, summing to 1.9 min.", "BoltzTraP2, band interpolation and Boltzmann transport (10 atoms, 4 bands, 559 irreducible k-points): 10 s on 4 vCPUs (AMD EPYC).", "Together these used 32 vCPU-minutes."]}}